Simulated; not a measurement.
{"material": "amorphous As₃₉Ge₂₄Se₃₇", "nominal_atomic_percent": {"As": 39.0, "Ge": 24.0, "Se": 37.0}, "how_its_cells_were_made": "A learned potential (a NEP) cooled 6 melts of about 99 atoms (starting temperature 1200 K) at 0.7 K/ps, under 0.3 GPa, and another, PET-MAD, annealed them. VASP, in r²SCAN+rVV10 without spin, then relaxed each glass's atoms and volume at 0 K. The melts were cooled under a load, which was chosen to bring six trial glasses near their measured densities. So fast a quench leaves more disorder than a real glass has, and the composition may really crystallise or unmix.", "cell": "Number 1 of 6. One cell's values scatter about the glass's.", "atoms_in_the_cell": {"As": 38, "Ge": 23, "Se": 36}, "structure": {"method": "A learned potential's quench, last relaxed in r²SCAN+rVV10 by our DFT code.", "cubic_cell_side_angstrom": 13.902, "positions_angstrom": {"As": [[12.53, 1.45, 6.26], [8.51, 8.26, 0.79], [9.16, 1.86, 7.09], [4.27, 12.83, 1.23], [13.04, 8.08, 2.52], [10.33, 10.12, 11.84], [3.31, 6.87, 7.25], [0.37, 6.27, 9.19], [5.55, 7.54, 11.69], [12.31, 13.4, 11.22], [5.0, 8.88, 0.02], [12.7, 2.3, 8.58], [7.27, 11.57, 12.95], [11.22, 6.94, 6.33], [11.65, 7.13, 11.16], [12.67, 5.21, 5.27], [9.15, 8.06, 3.16], [10.63, 0.9, 8.86], [10.61, 9.45, 0.3], [6.88, 10.16, 1.03], [5.61, 10.82, 11.15], [0.41, 6.82, 4.3], [0.88, 8.61, 5.97], [11.54, 13.26, 7.11], [6.89, 1.52, 8.11], [8.95, 3.57, 10.44], [7.55, 1.45, 10.48], [1.06, 11.64, 3.58], [2.3, 5.19, 3.71], [12.31, 4.97, 9.92], [1.62, 5.0, 7.43], [11.22, 5.35, 3.28], [0.82, 0.75, 5.34], [3.71, 10.6, 12.76], [12.24, 3.38, 2.1], [9.45, 6.68, 10.33], [0.17, 0.7, 9.91], [8.68, 4.1, 8.04]], "Ge": [[4.84, 5.02, 7.8], [10.78, 3.83, 0.17], [0.97, 9.04, 1.15], [6.4, 13.01, 8.41], [3.22, 8.19, 1.66], [13.4, 9.81, 4.28], [10.57, 5.66, 8.32], [2.36, 8.83, 11.61], [13.83, 10.77, 9.63], [6.95, 8.57, 4.35], [6.29, 4.01, 5.93], [9.75, 10.38, 3.55], [13.13, 7.77, 7.59], [13.68, 12.84, 8.27], [3.37, 1.11, 0.56], [3.84, 6.72, 4.87], [13.86, 5.69, 0.21], [8.93, 2.81, 2.95], [0.6, 1.97, 13.35], [5.23, 1.82, 3.25], [12.42, 0.5, 13.56], [6.8, 4.52, 11.0], [7.58, 10.78, 6.67]], "Se": [[0.3, 8.26, 12.88], [11.41, 10.5, 5.27], [6.5, 5.8, 12.99], [5.49, 2.56, 11.16], [8.09, 11.77, 4.55], [0.74, 11.39, 1.19], [9.42, 4.45, 4.6], [3.52, 8.92, 3.88], [10.95, 2.16, 12.46], [4.2, 2.99, 5.03], [13.37, 13.38, 3.78], [3.31, 6.67, 11.53], [5.15, 2.66, 1.06], [1.98, 9.61, 9.38], [13.72, 11.54, 11.86], [4.36, 13.52, 3.53], [11.33, 6.13, 13.49], [6.33, 13.49, 0.13], [6.08, 6.09, 4.35], [0.66, 4.21, 12.36], [7.91, 8.48, 6.66], [8.52, 8.95, 10.94], [1.6, 12.83, 6.73], [2.56, 1.01, 12.27], [3.05, 5.81, 1.51], [5.0, 13.01, 10.38], [5.34, 11.58, 6.85], [6.3, 6.23, 9.36], [7.46, 1.21, 3.79], [10.9, 1.52, 2.74], [3.12, 3.71, 8.86], [8.48, 11.84, 8.62], [10.19, 11.55, 1.52], [11.98, 9.33, 9.02], [8.52, 4.03, 0.96], [1.5, 1.94, 1.71]]}}, "density": {"method": "The volume that VASP's r²SCAN+rVV10 gave after the learned potential's quench.", "known_error": "It was about 4% under the measured density in 32 chalcogenide glasses and films.", "g_per_cm3": 4.55}, "thermal_conductivity": {"method": "Calculated by the harmonic theory of Allen and Feldman, in r²SCAN+rVV10 without spin, by our plane-wave PAW DFT code. That relaxed the cell's atoms again at its volume, to 0.003 eV/Å, and found its force constants by perturbation theory, at 300 eV and Γ. They were interpolated to 4×4×4 wavevectors, with the long-ranged forces of the Born charges. A mode's diffusivity sums its couplings to the others by the heat flux, and we gave that sum's delta function a Gaussian's standard deviation of 0.45 meV, which is four spacings of the lower half of the modes. The modes have Bose–Einstein statistics, and the structure is frozen at every temperature. Anharmonicity, the long free paths of sound waves, any electrons' heat and a film's interfaces are left out.", "known_error": "It usually reads low, and it failed its check on changes. For about 35 chalcogenide glasses and films at room temperature, it gave a median of about 0.75 of the measured value, and 0.6 to 1.15 for eight in ten. Most bulk selenides read about 0.7, as did Ge₂Sb₂Te₅, the best-measured film, while one laboratory's films and two Te-rich glasses mostly read high. It followed the changes among bulk Ge–Ga–Se glasses, but among like tellurides it did worse than assuming none. Other temperatures are unchecked, and many such glasses soften or crystallise below 600 K.", "at_300_k_w_per_m_k": 0.158, "along_x_y_and_z_at_300_k_w_per_m_k": [0.151, 0.159, 0.165], "by_temperature_w_per_m_k": {"100 K": 0.141, "150 K": 0.151, "200 K": 0.155, "250 K": 0.157, "300 K": 0.158, "400 K": 0.159, "500 K": 0.16, "600 K": 0.16}}, "dielectric_response": {"method": "Perturbation theory in r²SCAN+rVV10 by our DFT code, on one shifted k-point, with the ions' part from the harmonic modes at Γ. One soft mode can dominate that part in a cell.", "known_error": "These weren't checked against measurements, and defect levels in a quenched cell's gap can inflate them. In 99 chalcogenide cells the electronic constant was a median 6% above that of a method in VASP, and the static one 9%. In this cell, the program warned that the k-points may be too few for this response.", "electronic_dielectric_constant": 11.1, "static_dielectric_constant": 16.4, "mean_born_charges_e": {"As": 0.21, "Ge": 1.99, "Se": -1.49}}, "run_times": ["r²SCAN+rVV10 relaxation, perturbation theory with a field and Allen–Feldman sums in our DFT code (97 atoms): 889 s on 16 vCPUs (AMD EPYC)."]}